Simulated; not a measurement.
{"step": "MoO(NH)Cl* → MoO(NH)* + Cl*", "face": "β-Mo₂N(001)", "about": "Part of a network of reactions for the thermal atomic layer deposition of Mo2N on itself. The slab was cut from the crystal at rev-vdW-DF2's lattice (a = 4.244, c = 7.987 Å), and is 10.3 Å thick, with its lowest 67% of atoms held and Mo and N outermost. In rev-vdW-DF2 it had the lowest surface energy of 12 endings with the film's own formula, of 8 low-index faces that aren't polar, each in its smallest cell. In rev-vdW-DF2's tests of this slab with Cl, CO and an adatom, a finer k-mesh than the energies' moved an energy of adsorption by up to 0.03 eV (1.3%), a wider cell (where the site was the same) by 0.01 eV (0.4%), and more held layers by 0.01 eV (0.6%), where the percentages are of those energies' mean size. In rev-vdW-DF2 3.5% of the bulk crystal's phonon modes are imaginary, down to 125i cm⁻¹, so it may distort, though this slab didn't. By that functional's static energies this ending would take up more N wherever the film is stable, so a lone fragment here binds to a face that would probably be partly covered. Vibrations are taken on a rigid slab, so by the reduced mass the stretch of a bond to one of its N, other than H's, can be a quarter or more too low. The film is taken to be this form of the crystal, though it may grow in another, or be amorphous.", "method": "Plane-wave PAW DFT in our DFT code. rev-vdW-DF2 made the structures and vibrations, from starts that learned potentials proposed, and r²SCAN+rVV10, optB88-vdW and RPBE are single points on those structures. optB88-vdW is close kin to rev-vdW-DF2, so their agreement shows little, and RPBE has no dispersion, so it binds large fragments too weakly. A star marks what is adsorbed. Each fragment is alone in its cell on a clean face, where a film that grows is crowded and rough. Energies are electronic, with no zero-point energy unless they say so. The slab is Mo72N36, with its lowest 72 atoms held, in a cell of 1.08 nm² by 25 Å, with a dipole correction. Its k-mesh is 2×2 shifted for structures and 3×3 shifted for energies, which are extrapolated from a Gaussian smearing of 0.2 eV. Each energy had a search for lower electronic states. rev-vdW-DF2's also tested for a magnet, and the other methods have spin only where it found one. Wavenumbers are with the slab held still, so by the reduced mass the stretch of a bond to one of its atoms is too low, by up to about half where that atom is much the lighter. Reactants and products are each at their lowest found, and apart, from runs that aren't among those timed here. Atoms count as bonded within 1.22 times the sum of their covalent radii plus 0.1 Å, and hollows of different stacking aren't told apart.", "search": "The learned potential PET-MAD began 18 scans and 40 guesses with the bonds half made, and refined the lowest, which it also tried at 24 other places. Another learned potential climbed from 32 copies of the lowest tops. DFT tried 3 of the lowest paths, and a lower one may exist. Moves between sites and conformers are taken to be faster than the step. One calculator jumped between all these structures, which is the likely cause of any warning on its trajectory's energy.", "known_errors": ["Against 15 barriers of small molecules on Ru, Rh, Ir and NiAl, derived from measurements (three are those of functionals that match molecular beams, one of them RPBE), the mean absolute error was 0.41 eV (46% of the mean size) in rev-vdW-DF2, 0.50 (55%) in r²SCAN+rVV10, 0.35 (39%) in optB88-vdW and 0.16 (18%) in RPBE. On average rev-vdW-DF2 put the 7 from the gas 0.56 eV (77%) too low, the 5 splittings on the surface 0.29 eV (31%) too low and the 3 recombinations 0.28 eV (22%) too high. In rev-vdW-DF2, 29 differences between them of over 0.2 eV (0.87 on average) were 58% off, and 86% had the right sign. So rev-vdW-DF2 missed our pass mark (0.2 eV and 25%, with differences under 50% off and 85% right in sign). RPBE met it. Trends between faces are barely tested. No measured case had a halogen, a precursor or a large ligand, or was on Mo or a silicide.", "In all 26 whole reactions that were checked against tabulated enthalpies (of metal halides, carbonyls and RuO₄), all four methods put the way from the gaseous precursor to the film too far uphill, by a mean 1.6 to 1.9 eV a molecule (47% to 57% of the mean size). Their spread doesn't show this error, and how it's shared among the steps is unknown.", "A random 162 steps were searched again on PET-MAD alone, about three times as hard and from another seed. In rev-vdW-DF2 its top was over 0.1 eV lower (about 14% of a typical barrier) in 24, and that much higher in 11. Only 10 of the lower ones were converged saddles that lead to the products, and those were at most 0.5 eV lower.", "As a test of the program alone, VASP made r²SCAN+rVV10 single points on the same structures for 1099 steps of smaller fragments without spin. Its barriers differed from our DFT code's by a mean 0.004 eV (0.6% of their mean size), and by at most 0.03."], "outcome": "The top is a saddle that was converged on DFT's forces, with a negative curvature along its mode. DFT relaxations from its two sides gave the structures before and after it. Those could stop at 0.05 eV/Å, so either may be a shelf and no true minimum.", "top_above_the_reactants_eV": {"rev-vdW-DF2": 0.33, "r²SCAN+rVV10": 0.28, "optB88-vdW": 0.29, "RPBE": 0.39, "range": "0.11 eV, 34% of their mean size (0.05 eV without RPBE)"}, "reaction_energy_eV": {"rev-vdW-DF2": -0.45, "r²SCAN+rVV10": -0.5, "optB88-vdW": -0.43, "RPBE": -0.36, "range": "0.14 eV, 32% of their mean size (0.07 eV without RPBE)", "signs": "agree"}, "rates": {"about": "By transition-state theory, at kT/h over the highest in free energy of the top and the two sides, with no tunnelling, diffusion or count of equivalent paths. Where two fragments meet, a constant is per site, and is to be multiplied by both coverages. The adsorbate's atoms vibrate harmonically on a rigid slab, with imaginary modes and those under 50 cm⁻¹ raised to that, which understates the entropy of what is loosely bound.", "°C": [200, 300, 400], "forward": {"rev-vdW-DF2_zero_point_change_to_the_top_eV": -0.02, "rev-vdW-DF2_prefactor_over_the_top_at_300_°C_per_s": "7.9e+12", "log10_rate_constant_per_s": {"rev-vdW-DF2": [9.5, 10.1, 10.6], "r²SCAN+rVV10": [10.1, 10.6, 10.9], "optB88-vdW": [10.0, 10.6, 10.9], "RPBE": [8.9, 9.6, 10.1], "range": [1.2, 1.0, 0.8], "range_without_RPBE": [0.6, 0.5, 0.3]}}, "backward": {"rev-vdW-DF2_zero_point_change_to_the_top_eV": -0.01, "rev-vdW-DF2_prefactor_over_the_top_at_300_°C_per_s": "4.7e+12", "log10_rate_constant_per_s": {"rev-vdW-DF2": [4.4, 5.8, 6.9], "r²SCAN+rVV10": [4.5, 5.9, 6.9], "optB88-vdW": [5.1, 6.4, 7.4], "RPBE": [4.7, 6.1, 7.1], "range": [0.7, 0.6, 0.5], "range_without_RPBE": [0.7, 0.6, 0.5]}}}, "in_rev-vdW-DF2": {"apart": {"MoO(NH)Cl*": "Mo to 4 Mo; Cl to 1 Mo; N to 1 Mo; O to 1 Mo", "MoO(NH)*": "Mo to 4 Mo; N to 1 Mo; O to 1 Mo", "Cl*": "Cl to 2 Mo"}, "along_the_path": {"before": {"eV_against_the_top_on_the_structures_mesh": -0.15, "parting_Mo1–Cl2_Å": 2.39, "bonded": "Mo to 4 Mo; Cl to 1 Mo; N to 1 Mo; O to 1 Mo"}, "top": {"eV_against_the_top_on_the_structures_mesh": 0.0, "parting_Mo1–Cl2_Å": 2.73, "bonded": "Mo to 4 Mo; Cl to 2 Mo; N to 1 Mo; O to 1 Mo"}, "after": {"eV_against_the_top_on_the_structures_mesh": -0.51, "parting_Mo1–Cl2_Å": 4.69, "bonded": "Mo to 4 Mo; Cl to 2 Mo; N to 1 Mo; O to 1 Mo"}}, "at_the_top": {"bonds_to_the_slab_Å": {"Mo1–Mo(s)": [2.45, 2.76, 2.85, 3.38], "Cl2–Mo(s)": [2.63, 2.74], "N3–Mo(s)": [2.09], "O5–Mo(s)": [1.99]}, "own_bonds_Å": {"Mo1–Cl2": 2.73, "Mo1–N3": 1.9, "N3–H4": 1.03, "Mo1–O5": 1.86}, "bader_charge_e": -1.24, "bader_charges_e": {"Mo1": 1.22, "Cl2": -0.61, "N3": -1.21, "H4": 0.36, "O5": -0.99}, "work_function_eV": {"clean": 4.15, "with_it": 4.29}, "d_band_centre_of_the_bonded_atoms_when_clean_eV": -0.31, "largest_move_of_a_slab_atom_Å": 0.33, "wavenumbers_cm-1": "79i 78 95 117 174 194 200 238 410 424 569 666 702 762 3379", "structure_Å": "Mo1 0.00 0.00 1.67; Cl2 2.32 1.43 1.93; N3 -1.73 0.74 1.92; H4 -2.51 0.51 2.54; O5 0.86 -1.65 1.83; Mo(s) -2.02 -1.85 -0.31; Mo(s) 0.97 1.08 -0.30; Mo(s) -1.95 1.04 -0.14; Mo(s) 0.84 -1.90 -0.14; Mo(s) 3.97 1.17 -0.24"}}, "doubts": ["Some of these results are doubtful; see the notes after them."], "notes_on_the_results": {"doubts": ["The top had the program's warning on its electronic state: density in vacuum."]}, "run_times": ["a search for a fragment's poses with the learned potential PET-MAD (113 atoms): 1,076 s on 16 vCPUs (Intel Xeon).", "a search for a step's saddles with the learned potential PET-MAD (113 atoms): 2,129 s on 16 vCPUs (Intel Xeon).", "rev-vdW-DF2 search for a saddle and its ends in our DFT code, with the learned potential PET-MAD choosing the steps, 2 runs (113 atoms): 166 to 1,421 s each on 16 vCPUs (AMD EPYC).", "rev-vdW-DF2 relaxation of a slab in our DFT code (108 atoms): 56 s on 16 vCPUs (AMD EPYC).", "rev-vdW-DF2 single point on a slab in our DFT code, with a search for lower electronic states, 3 runs (108 to 113 atoms): 35 to 473 s each on 16 vCPUs (AMD EPYC, Intel Xeon).", "r²SCAN+rVV10 single point on a slab in our DFT code, with a search for lower electronic states, 2 runs (108 to 113 atoms): 202 to 332 s each on 16 vCPUs (AMD EPYC, Intel Xeon).", "optB88-vdW single point on a slab in our DFT code, with a search for lower electronic states, 2 runs (108 to 113 atoms): 58 to 247 s each on 16 vCPUs (AMD EPYC, Intel Xeon).", "RPBE single point on a slab in our DFT code, with a search for lower electronic states, 2 runs (108 to 113 atoms): 59 to 180 s each on 16 vCPUs (AMD EPYC, Intel Xeon).", "searches for saddles and their ends with a learned potential, and not DFT (113 atoms): 33 s on one shared H100.", "rev-vdW-DF2 force constants of an adsorbate by finite differences in our DFT code (113 atoms): 1,192 s on 16 vCPUs (Intel Xeon)."]}